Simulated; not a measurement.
{"formula": "BaMnMoO6", "space_group": "P312", "property": "phonon spectrum", "method": {"name": "harmonic phonons by finite displacements in r²SCAN+U", "program": "Our DFT code for the forces and phonopy 4.13 for the interpolation, with our own scripts for the force constants and sums", "known_error": "In our tests of r²SCAN, 11 of 136 crystals with a measured structure had an imaginary mode, and in 7 crystals whose lowest mode was at 20i to 73i cm⁻¹, VASP's lay within 9 cm⁻¹ of it."}, "notes": ["The force constants are from frozen waves at 4 distinct wavevectors, on a superlattice that is at least 10 Å across.", "The LO–TO splitting is from Born charges and ε∞ found by perturbation theory in our DFT code with PBEsol+U, on the crystal as relaxed in PBEsol+U, with a U of 3.9 eV on Mn and 4.38 eV on Mo, so the longitudinal modes and the highest frequency are less sure than the rest.", "The zone's boundary is listed only where a wave doubles the cell.", "The dispersion's lines are in the reciprocal axes of the conventional cell, and run from Γ up to the wave that doubles the primitive cell. A point with * is interpolated, which is least sure for the lowest branches, and can make a real mode imaginary. At ζ = 0 the longitudinal modes have their shift for that direction.", "A negative frequency is an imaginary one.", "The remaining notes are on the crystal's structure and ground state.", "In our tests on oxides, the gap in r²SCAN with a U missed measured ones by 0.5 eV on average, and was about as often too wide as too narrow.", "r²SCAN+U can choose the wrong magnetic order, or give one to a crystal that really has none."], "caution": "Some of these results are doubtful; see the notes after them.", "values": {"has_imaginary_modes": true, "most_imaginary_frequency_cm-1": -14, "most_imaginary_at": "L", "highest_frequency_cm-1": 768, "optical_frequencies_at_gamma_cm-1": [20, 92, 92, 141, 178, 178, 248, 255, 310, 310, 369, 369, 442, 442, 493, 493, 514, 541, 541, 603, 643, 647, 647, 768], "frequencies_at_zone_boundary_cm-1": {"L": [-14, 66, 77, 98, 128, 147, 180, 181, 218, 242, 245, 275, 286, 351, 359, 437, 500, 510, 520, 525, 564, 602, 607, 622, 665, 695, 765], "M": [40, 55, 74, 96, 121, 146, 178, 193, 222, 240, 248, 281, 281, 347, 351, 438, 506, 507, 509, 539, 546, 584, 620, 635, 648, 726, 766], "A": [62, 62, 72, 72, 101, 115, 146, 167, 167, 244, 260, 313, 313, 372, 372, 447, 447, 498, 498, 516, 546, 546, 635, 635, 642, 696, 768]}, "dispersion_cm-1": {"(ζ, 0, 0)": {"ζ = 0": [0, 0, 0, 20, 92, 102, 141, 178, 185, 248, 255, 310, 328, 369, 369, 442, 492, 493, 514, 538, 541, 603, 619, 643, 647, 709, 768], "ζ = 1/24*": [-3, 12, 21, 25, 92, 102, 141, 178, 185, 248, 255, 309, 327, 368, 369, 442, 492, 492, 515, 537, 541, 602, 619, 643, 647, 710, 768], "ζ = 1/4*": [27, 55, 68, 80, 94, 140, 143, 179, 196, 250, 253, 287, 316, 353, 361, 440, 488, 503, 521, 533, 544, 596, 618, 641, 648, 719, 768], "ζ = 1/2": [40, 55, 74, 96, 121, 146, 178, 193, 222, 240, 248, 281, 281, 347, 351, 438, 506, 507, 509, 539, 546, 584, 620, 635, 648, 726, 766]}, "(ζ, ζ, 0)": {"ζ = 0": [0, 0, 0, 20, 92, 102, 141, 178, 185, 248, 255, 310, 328, 369, 369, 442, 492, 493, 514, 538, 541, 603, 619, 643, 647, 709, 768], "ζ = 1/3*": [57, 67, 106, 109, 125, 148, 187, 189, 219, 229, 249, 277, 309, 326, 357, 453, 491, 501, 510, 523, 549, 580, 623, 625, 677, 714, 766], "ζ = 1/2": [40, 55, 74, 96, 121, 146, 178, 193, 222, 240, 248, 281, 281, 347, 351, 438, 506, 507, 509, 539, 546, 584, 620, 635, 648, 726, 766]}, "(0, 0, ζ)": {"ζ = 0": [0, 0, 0, 92, 92, 105, 154, 178, 178, 255, 265, 310, 310, 369, 369, 442, 442, 493, 493, 514, 541, 541, 643, 647, 647, 688, 768], "ζ = 1/4*": [37, 37, 67, 85, 86, 110, 152, 172, 173, 249, 263, 310, 313, 370, 371, 444, 446, 495, 496, 515, 543, 543, 640, 642, 643, 692, 768], "ζ = 1/2": [62, 62, 72, 72, 101, 115, 146, 167, 167, 244, 260, 313, 313, 372, 372, 447, 447, 498, 498, 516, 546, 546, 635, 635, 642, 696, 768]}}, "density_of_states": {"bin_width_cm-1": 40, "percent_of_modes": [1, 9, 8, 5, 8, 3, 9, 5, 5, 3, 1, 3, 10, 8, 3, 7, 4, 3, 0, 4], "percent_imaginary": 0.1}, "mean_frequency_cm-1": null, "zero_point_energy_meV_per_atom": null, "vibrational_entropy_J_per_K_mol_atoms": null, "isochoric_heat_capacity_J_per_K_mol_atoms": null}, "structure": {"cell": {"a": 5.116, "c": 5.709}, "sites": [["Ba", "1a", 0, 0, 0], ["Mn", "1d", "1/3", "2/3", 0.5], ["Mo", "1f", "2/3", "1/3", 0.5], ["O", "6l", 0.002, 0.3957, 0.311]], "relaxed_in": "r²SCAN+U (U = 1.7 eV on Mn and 2.7 eV on Mo)", "starting_structure": "a calculated one from the Alexandria database"}, "ground_state": {"method": "r²SCAN+U", "program": "our DFT code", "energy_above_hull_meV_per_atom": 80, "magnetic_order": "ferromagnetic", "kind_of_order_is_decided_in_this_method": false}, "notes_on_the_results": {"notes": ["There are imaginary modes at 1 of the 4 wavevectors that were calculated. The lowest calculated mode is 14i cm⁻¹ at L. It has 48% of its kinetic energy on Ba, 27% on O and 16% on Mo, and moves the atoms mostly perpendicular to c. O moves furthest. So the crystal would probably distort at 0 K, unless zero-point motion prevents it. Heat can make such a structure stable, which harmonic phonons can't show.", "The optical frequencies at Γ are without the shift of the longitudinal modes, which takes none above the highest.", "The sums over the modes don't count as values, since they need every mode to be real. With every imaginary mode taken as a real one of the same size, the sums over the zone give a mean frequency of 366 cm⁻¹, a zero-point energy of 68.0 meV per atom, and at 298 K an entropy of 20.9 and a heat capacity of 18.7 J/(K·mol of atoms). The lowest gap in the spectrum runs from 372 to 437 cm⁻¹.", "The forces are those of its calculated ferromagnetic order at 0 K.", "The remaining notes are on the crystal's structure and ground state.", "The magnetic order is undecided, since the lowest states are too close to rank with confidence.", "The gap depends on the order: in r²SCAN+U and on the same k-points, another state, with opposed spins and no net moment, has a gap that is 0.08 eV wider."]}, "run_times": {"this_property": ["Our DFT code, r²SCAN+U single point (9 atoms, 192 k-points, spin-polarised): 27 s on 4 vCPUs (AMD EPYC).", "Our DFT code, r²SCAN+U single point, 46 runs (spin-polarised): from 8 s (9 atoms, 192 k-points) to 37 s (18 atoms, 96 k-points) on 16 vCPUs, summing to 15 min.", "Our DFT code, PBEsol+U single point, 2 runs (9 atoms, spin-polarised): 10 s (81 k-points) and 21 s (448 k-points) on 4 vCPUs (AMD EPYC).", "Our DFT code, PBEsol+U relaxation (9 atoms, 81 k-points, spin-polarised, 6 steps): 16 s on 4 vCPUs (AMD EPYC).", "Our DFT code, PBEsol+U single point with band energies, 3 runs (9 atoms, 448 k-points, spin-polarised): from 26 s (bands at 25 k-points) to 35 s (bands at 66 k-points) on 4 vCPUs (AMD EPYC), summing to 92 s.", "Our DFT code, PBEsol+U DFPT permittivity and Born charges with their ground state (9 atoms, 150 k-points, further k-points of its own for the field's response, spin-polarised): 21 s on 16 vCPUs (AMD EPYC).", "phonopy, phonon spectrum and thermal properties from given force constants (9 atoms): 2 s on 4 vCPUs (AMD EPYC).", "phonopy, phonon density of states from given force constants (9 atoms): 2 s on 4 vCPUs (AMD EPYC).", "phonopy, phonon dispersion from given force constants (9 atoms): 1 s on 4 vCPUs (AMD EPYC).", "Together these used 4.4 vCPU-hours."]}}